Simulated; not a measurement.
{"formula": "Au4SnSb", "space_group": "C2/m", "property": "electric field gradients and quadrupole couplings", "method": {"name": "r²SCAN", "program": "dft", "known_error": "These runs use's own PAW data, which differ from the ground state's."}, "notes": ["The gradients are for atoms at rest. Vzz is the tensor's principal value of largest size. A coupling is the size of eQVzz/h, for the isotope's tabulated quadrupole moment Q (Stone, IAEA, INDC(NDS)-0833, 2021). A site's number counts its element's sites in the structure's order.", "Spin–orbit coupling is left out, which can move the gradients at and beside Au, Sn and Sb. In our tests it moved some heavy elements' by next to nothing, and Bi's in Bi₂Se₃ by over half.", "The remaining notes are on the crystal's structure and ground state.", "Another structure of this formula, one from Alexandria in space group P1, lies 24 meV per atom below the crystal."], "caution": "Some of these results are doubtful; see the notes after them.", "values": {"sites": {"Au1": {"Vzz_1e21_V_per_m2": 10.9, "asymmetry": 0.16, "Vzz_axis": "along its bonds to Au and Sn", "isotope": "197Au", "quadrupole_coupling_size_MHz": 144, "highest_NQR_line_MHz": 72.5}, "Au2": {"Vzz_1e21_V_per_m2": 9.07, "asymmetry": 0.17, "Vzz_axis": "along its bonds to Au and Sb", "isotope": "197Au", "quadrupole_coupling_size_MHz": 120, "highest_NQR_line_MHz": 60.3}, "Sn": {"Vzz_1e21_V_per_m2": 9.54, "asymmetry": 0.21}, "Sb": {"Vzz_1e21_V_per_m2": -2.77, "asymmetry": 0.76, "isotope": "121Sb", "quadrupole_coupling_size_MHz": 36.4, "highest_NQR_line_MHz": 10.0}}}, "structure": {"cell": {"a": 8.675, "b": 5.075, "c": 6.481, "beta": 117.12}, "sites": [["Au", "4i", 0.168, 0, 0.5047], ["Au", "4i", 0.3354, 0, 0.0057], ["Sn", "2a", 0, 0, 0], ["Sb", "2d", 0, 0.5, 0.5]], "relaxed_in": "r²SCAN", "starting_structure": "a calculated one from the Alexandria database"}, "ground_state": {"method": "r²SCAN", "program": "dft", "energy_above_hull_meV_per_atom": 73, "magnetic_order": "none"}, "notes_on_the_results": {"notes": ["By Löwdin's projections in the DFT code, Au1's d orbitals hold 9.69 electrons, and dxy + dx²−y² − (dxz + dyz)/2 − dz² is −0.02, with z along the axis of Vzz; Au2's d orbitals hold 9.69 electrons, and dxy + dx²−y² − (dxz + dyz)/2 − dz² is 0.00, with z along the axis of Vzz. These counts move charge from anions to cations, so they compare only between sites with like neighbours, and to about 0.03 electron. A positive imbalance makes Vzz more positive, but uneven p orbitals, which aren't counted, often outweigh it.", "The gradient at Au1 and Au2 is less sure than the known error says. Those of linear gold(I) were 11 to 38% too small, and those of square-planar gold(III) up to 1.9 mm/s off, most of all where the measured one is near zero.", "At Sn and Sb, a coarser mesh of k-points may change the gradient by up to a quarter, or by 0.04 × 10²¹ V/m² where it is small."]}, "run_times": {"this_property": ["r²SCAN single point with electric field gradients (6 atoms, 3,072 k-points): 57 s on 16 vCPUs (Intel Xeon).", "r²SCAN single point with electric field gradients on a coarser k-mesh as a check (6 atoms, 1,536 k-points): 48 s on 4 vCPUs (AMD EPYC).", "r²SCAN single point (6 atoms, 720 k-points): 28 s on 4 vCPUs (AMD EPYC).", "Together these used 20 vCPU-minutes."]}}